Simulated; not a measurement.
{"formula": "ZnWO4", "space_group": "P2/c", "property": "core-level shift in X-ray photoemission", "of": {"line": "O 1s", "reference": "IrO₂, in space group 136"}, "method": {"name": "r²SCAN without spin–orbit coupling, with a core electron taken out of one atom in a supercell of 48 atoms, and the valence electrons relaxed (ΔSCF). Our own script subtracts the reference crystal's result", "program": "VASP 6.6.1, with our DFT code and pydefect 0.10.1 for a charged supercell's images", "known_error": "In our tests on 16 lines of oxides with a gap, 11 shifts were 0.4 to 1.5 eV above the measured ones, by 1.1 on average, and the others, which were Ti's and those of the narrow-gap Bi₂O₂Se, were up to 0.8 below them."}, "notes": ["The hole leaves the supercell charged. The screening part includes a correction of +0.53 eV for its periodic images, with the electrons' permittivity of 4.6 to 5.3 that our DFT code gives in r²SCAN.", "Counted from the valence band's top, as the known error's measurements of such crystals are too, a shift tells as much of that top as of the atom's charge. Counted from the Fermi level, as most spectra are, the line would lie higher by up to that top's real distance from the conduction band. The top is r²SCAN's, whose error differs between kinds of state, so a small shift between two crystals with unlike tops may be the functional's.", "The sites of O are numbered as the structure lists them, and a value without a site is the mean over its atoms.", "A positive shift is a higher binding energy than the reference's. The initial-state part is from the level's depth in the ground state, and the screening part is positive where the hole is screened less well than in the reference. Satellites, vibrations and surfaces are left out.", "The level's depth is from the crystal's own cell, and the screening part from two runs of the supercell with the same settings, with the hole and without. There the hole's atom is a species of its own, and the others may have softer PAW files.", "The reference was calculated at its measured structure.", "The remaining notes are on the crystal's structure and ground state.", "In a wide-gap oxide of Ti, V, Nb, Ta, Mo or W, the gap in r²SCAN is typically 0 to 15% below the measured edge of absorption, by our tests."], "caution": "The crystal's structure or ground state is in some doubt; see the notes after the results.", "structure": {"cell": {"a": 4.675, "b": 5.725, "c": 4.912, "beta": 90.56}, "sites": [["Zn", "2e", 0, 0.1795, 0.25], ["W", "2f", 0.5, 0.683, 0.25], ["O", "4g", 0.2438, 0.124, 0.5969], ["O", "4g", 0.2832, 0.394, 0.0635]], "relaxed_in": "r²SCAN", "starting_structure": "a measured one from the Crystallography Open Database"}, "values": {"binding_energy_from_the_valence_band_top_eV": 528.26, "binding_energy_shift_eV": -1.74, "initial_state_part_eV": -3.03, "screening_part_eV": 1.29, "binding_energy_from_the_valence_band_top_by_site_eV": {"O1": 528.37, "O2": 528.14}, "binding_energy_shift_by_site_eV": {"O1": -1.63, "O2": -1.86}, "initial_state_part_by_site_eV": {"O1": -2.87, "O2": -3.18}, "screening_part_by_site_eV": {"O1": 1.24, "O2": 1.33}, "counted_from": "the valence band's top", "reference_counted_from": "the Fermi level"}, "ground_state": {"method": "r²SCAN", "program": "our DFT code", "energy_above_hull_meV_per_atom": 0, "magnetic_order": "none"}, "notes_on_the_results": {"notes": ["The remaining notes are on the crystal's structure and ground state.", "Learned potentials relaxed some other structures of this formula and put them higher, and DFT didn't calculate them, so one may still be lower."]}, "run_times": {"this_property": ["Our DFT code, r²SCAN DFPT permittivity and Born charges with their ground state (12 atoms, 72 k-points, further k-points of its own for the field's response): 13 s on 4 vCPUs (Intel Xeon 6975P-C).", "pydefect, image-charge correction: 2 s on 4 vCPUs (AMD EPYC).", "Its runs, timed or not, include those on its reference."]}}